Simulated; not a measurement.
{"formula": "YbCoO3", "space_group": "Pnma", "property": "magnetic ground state among collinear orders", "method": {"name": "r²SCAN+U (U = 2.3 eV on Co)", "program": "dft", "known_error": "On oxides and halides with a U in our tests, it told rightly whether a magnet has a net moment or is an antiferromagnet in 158 of 184, missed measured ordered moments by 0.3 μB on average, and gave an order to 10 of 11 that really have none."}, "notes": ["The moments are spins alone, and a site's is that within a sphere whose radius is about 0.4 of its atom's shortest bond.", "The values with spin–orbit coupling rest on a further run, with no atom moved and the spins started along c. All the others leave it out.", "r²SCAN binds trivalent Yb too weakly, by about 0.6 eV for each Yb atom beyond its usual error, and divalent YbCl₂ by 0.4, in our tests against measurement. It also puts Yb's filled 4f levels too high, which narrows the gap of a compound of divalent Yb or closes it.", "Beside the open 4f shell of trivalent Ce, Eu or Yb, the gap in r²SCAN+U usually opens at the 4f levels, and was 4 to 8 times too narrow in our tests on five oxides."], "caution": "Some of these results are doubtful; see the notes after them.", "values": {"magnetic_order": "ferromagnetic", "kind_of_order_is_decided_in_this_method": false, "net_moment_μB_per_formula_unit": 1.0, "magnetisation_T": 0.23, "site_moments_μB": {"Yb": 0.94}, "with_spin_orbit": {"sizes_of_spin_moments_μB": {"Yb": 0.87}, "net_spin_moment_μB_per_formula_unit": 0.92}, "without_it_on_the_same_k_points": {"sizes_of_spin_moments_μB": {"Yb": 0.94}, "net_spin_moment_μB_per_formula_unit": 1.0}, "list_of_orders_from_another_structure_or_filling": [{"order": "spins opposed in all of the Yb–Yb pairs at 3.57 Å, half at 3.76 Å, none at 3.87 Å and half at 4.85 Å", "energy_meV_per_magnetic_atom": -26}, {"order": "spins opposed in all of the Yb–Yb pairs at 3.57 Å, half at 3.76 Å, all at 3.87 Å and half at 4.85 Å", "energy_meV_per_magnetic_atom": -18.7}, {"order": "spins opposed in none of the Yb–Yb pairs at 3.57 Å, half at 3.76 Å, all at 3.87 Å and half at 4.85 Å", "energy_meV_per_magnetic_atom": -18.1}, {"order": "spins opposed in half of the Yb–Yb pairs at 3.57 Å, all at 3.76 Å, half at 3.87 Å and half at 4.85 Å", "energy_meV_per_magnetic_atom": -15.7}, {"order": "spins opposed in all of the Yb–Yb pairs at 3.57 Å, none at 3.76 Å, all at 3.87 Å and all at 4.85 Å", "energy_meV_per_magnetic_atom": -13.1}, {"order": "parallel spins", "energy_meV_per_magnetic_atom": 0}]}, "structure": {"cell": {"a": 5.402, "b": 7.304, "c": 5.117}, "sites": [["Yb", "4c", 0.0706, 0.25, 0.4818], ["Co", "4a", 0, 0, 0], ["O", "4c", 0.4668, 0.25, 0.6052], ["O", "8d", 0.1977, 0.5526, 0.6916]], "relaxed_in": "r²SCAN+U (U = 2.3 eV on Co)", "starting_structure": "a measured one from the Crystallography Open Database"}, "ground_state": {"method": "r²SCAN+U", "program": "dft", "energy_above_hull_meV_per_atom": 26}, "notes_on_the_results": {"notes": ["By their coarse meshes of k-points, the list's energies can be several meV off.", "The magnetic order is undecided, since no other order was obtained on this structure. The values are for the one that reached it. The pairs that O bridges at over 140° are Yb–O–Yb at 4.86 Å (156°).", "This is the lowest state found from 19 collinear starts. The list's distances and energies, per Yb, are from rougher runs with fewer k-points, on the structure to which parallel spins first relaxed. With the two compared states relaxed and with the full k-points, the lowest of them no longer lies lower. The list leaves out further states, from −12.7 up.", "Parallel spins gain 27 meV per Yb by a distortion that changes the crystal's symmetry, to which an opposed start led. Much of that gain may come from another filling of the f orbitals, and not from the atoms' moves. No other order was obtained there, so none is compared with it.", "A distortion to a lower symmetry shifts atoms by up to 0.02 Å, which is averaged out in the structure that is given. Before that averaging, half of Yb has 8 O at 2.20 to 2.59 Å and half has 8 O at 2.17 to 2.56 Å.", "The list is from before parallel spins gained 27 meV per Yb, so its differences hold much of that gain, and aren't couplings of the spins.", "A run that starts from free atoms' orbitals, with high parallel spins, ends instead in a metal with moments of 1.9 μB. That lies 71 meV per atom above the lowest state that a search of the orbitals finds, with both on a starting guess that a learned potential had relaxed and DFT hadn't."]}}